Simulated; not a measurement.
{"material": "amorphous Al₆₀Hf₂₆Sr₁₄ oxide", "family": "amorphous high-κ oxides", "design": {"base": "Al", "second": "Hf", "second_percent": 26, "third": "Sr", "third_percent": 14, "fourth": null, "fourth_percent": 0, "nitrogen": 0}, "nominal_atomic_percent": {"Al": 23.44, "Hf": 10.16, "O": 60.94, "Sr": 5.47}, "method": "One cell of this glass, which learned potentials quenched from the melt and DFT then relaxed. One cell's values scatter about the glass's. Springs kept the hot anions from pairing. So fast a quench leaves more disorder than a real glass has, and the composition may really crystallise or unmix. VASP then calculated the cells in r²SCAN+rVV10 at one k-point, without spin. A cell counts as relaxed if no force is over 0.15 eV/Å. A learned potential proposes how the ions follow a strain or a field, and directions in which it slides are pinned. That can leave one cell's modulus a fifth too high. The moduli are Voigt's averages, an upper bound. Neighbours are counted within 1.32 times the cation's usual distance to its three nearest anions, and their means are over the cations. The mean bond length averages each kind of bond's median. The formation energy is from the elements' crystals and molecules, whose runs had their own cutoff and k-meshes, with no correction. The electrons' responses are plain r²SCAN's. The spectrum is of independent electrons on a finer mesh, with the empty bands raised by HSE06's shift. Tauc's line is fitted where α is 30,000 to 200,000 per cm, and no gap is given where it ends well below the cells' lowest transitions. The index is at 633 nm, from ε∞ in a finite field, with that spectrum's dispersion.", "check_against_measurements": {"summary": "Against measurements on dense films and bulk glasses of oxides and oxynitrides, this method's mean error, and its root-mean-square error in a change, were: density 1% low and 5% (45 cases); Young's modulus 18% low and 21% (29 cases); index 1% high and 3% (34 cases); dielectric constant κ 3% low and 37% (76 cases); Tauc gap 13% low and 23% (31 cases, and 1 with no value). Over amorphous materials of all sorts, they were 1% high and 2% for 50 bond lengths, and 1% high and 13% for 53 coordination numbers. No formation energy or thermal conductivity was compared.", "properties": {"density": {"bar": "met", "least_change_taken_as_resolved": "12%"}, "Young's modulus": {"bar": "missed, with an error in a change of 21% (23% among films), against a bar of 11% and 64% for predicting no change", "least_change_taken_as_resolved": "26%"}, "refractive index": {"bar": "missed, with an error in a change of 4.1% among films, against a bar of 3.5% and 19% for predicting no change", "least_change_taken_as_resolved": "7%"}, "dielectric constant κ": {"bar": "missed, with an error in a change of 37% (45% among films), against a bar of 15% and 90% for predicting no change", "least_change_taken_as_resolved": "57%"}, "Tauc gap": {"bar": "missed, with an error in a change of 23%, against a bar of 9% and 39% for predicting no change", "least_change_taken_as_resolved": "26%"}, "mean bond length": {"bar": "missed, with an error in a change of 2.7% among films, against a bar of 2% and 22% for predicting no change", "least_change_taken_as_resolved": "4%"}, "mean coordination number": {"bar": "missed, with an error in a change of 13% (15% among films), against a bar of 10% and 69% for predicting no change", "least_change_taken_as_resolved": "17%"}}}, "atoms_in_the_cell": {"Al": 24, "Hf": 10, "O": 62, "Sr": 6}, "density_g_per_cm3": 5.189, "youngs_modulus_gpa": 124.292, "mean_coordination": 5.25, "mean_bond_length_angstrom": 2.059, "formation_energy_ev_per_atom": -3.38, "static_dielectric_constant": 11.374, "refractive_index": 1.794, "tauc_gap_ev": 5.839, "bulk_modulus_gpa": 87.957, "shear_modulus_gpa": 49.147, "electronic_dielectric_constant": 3.151, "hse06_gap_between_levels_at_gamma_ev": 5.095, "failures": [], "structure_from_the_learned_potential": {"cubic_cell_side_angstrom": 10.835, "positions_angstrom": {"Al": [[9.71, 4.147, 1.072], [0.006, 5.439, 6.735], [7.857, 10.744, 9.031], [0.05, 8.688, 6.885], [2.012, 3.534, 7.421], [5.147, 4.866, 6.981], [2.488, 9.932, 8.545], [2.109, 8.191, 2.188], [3.736, 3.549, 4.913], [6.184, 10.818, 3.278], [7.259, 1.812, 0.732], [9.467, 1.278, 6.724], [5.057, 3.686, 2.33], [3.148, 7.233, 10.27], [7.201, 5.655, 1.588], [6.89, 2.402, 5.419], [0.787, 0.431, 1.798], [2.011, 3.65, 1.852], [7.24, 4.961, 4.443], [10.274, 10.143, 4.102], [0.86, 4.777, 9.85], [1.802, 1.174, 6.222], [10.379, 10.63, 9.572], [3.356, 1.123, 3.162]], "Hf": [[2.176, 1.693, 10.155], [2.672, 6.425, 7.611], [7.499, 9.837, 5.695], [5.114, 8.82, 7.656], [4.896, 4.064, 10.301], [8.088, 6.726, 6.692], [2.065, 6.043, 4.421], [6.427, 6.9, 10.054], [9.851, 6.858, 3.319], [2.633, 9.404, 4.998]], "O": [[6.145, 5.056, 2.944], [6.86, 10.383, 7.592], [6.958, 0.539, 1.851], [10.492, 0.727, 3.083], [6.493, 0.777, 4.887], [7.008, 7.299, 1.053], [9.174, 5.028, 6.791], [3.415, 4.484, 8.037], [4.077, 2.238, 9.987], [6.801, 9.302, 3.924], [2.403, 0.608, 4.549], [5.841, 2.877, 1.016], [7.915, 6.631, 8.72], [7.985, 2.231, 6.788], [0.532, 4.265, 8.21], [2.545, 10.597, 10.191], [10.834, 6.014, 4.865], [6.622, 8.109, 6.395], [8.937, 9.669, 9.94], [6.949, 1.102, 9.935], [2.802, 2.63, 6.091], [9.202, 0.076, 5.403], [4.426, 9.286, 5.757], [1.465, 9.775, 2.467], [0.273, 0.681, 0.09], [10.1, 5.094, 10.47], [4.22, 10.456, 8.314], [8.88, 5.429, 2.068], [7.802, 3.352, 4.267], [4.383, 2.579, 3.525], [0.288, 7.019, 7.531], [2.332, 7.513, 5.979], [0.514, 9.5, 8.553], [1.828, 1.887, 8.245], [3.075, 7.807, 3.635], [4.469, 10.69, 2.796], [2.211, 1.684, 1.847], [0.986, 6.834, 2.576], [3.969, 5.301, 5.213], [5.351, 3.223, 5.928], [4.7, 6.665, 7.496], [8.654, 2.86, 0.621], [9.583, 8.743, 3.311], [8.157, 6.464, 4.434], [3.09, 8.204, 8.711], [1.674, 3.591, 10.811], [9.117, 8.523, 6.595], [6.76, 4.954, 0.032], [0.24, 3.798, 2.07], [0.525, 9.289, 5.257], [6.564, 5.449, 6.005], [1.784, 6.268, 9.709], [3.704, 4.284, 1.382], [9.425, 0.768, 8.414], [5.894, 4.111, 8.515], [1.665, 5.0, 6.271], [0.171, 1.873, 6.154], [4.518, 6.136, 10.215], [3.128, 8.172, 0.821], [2.281, 4.128, 3.656], [2.129, 10.39, 6.841], [5.853, 8.7, 9.572]], "Sr": [[4.863, 10.353, 0.238], [10.018, 7.484, 9.772], [5.403, 7.412, 4.35], [5.282, 1.634, 7.898], [8.364, 3.799, 8.869], [10.233, 2.909, 4.085]]}}, "structure_relaxed_by_dft": {"cubic_cell_side_angstrom": 10.813, "positions_angstrom": {"Al": [[9.696, 4.146, 1.078], [0.002, 5.427, 6.717], [7.831, 10.73, 9.017], [0.061, 8.669, 6.859], [1.994, 3.513, 7.41], [5.126, 4.863, 6.954], [2.458, 9.909, 8.532], [2.121, 8.172, 2.177], [3.729, 3.534, 4.907], [6.172, 10.77, 3.276], [7.251, 1.806, 0.739], [9.441, 1.282, 6.704], [5.059, 3.681, 2.329], [3.145, 7.226, 10.251], [7.194, 5.659, 1.587], [6.865, 2.392, 5.395], [0.79, 0.436, 1.789], [2.019, 3.646, 1.85], [7.24, 4.957, 4.435], [10.243, 10.119, 4.077], [0.854, 4.777, 9.838], [1.796, 1.163, 6.221], [10.353, 10.626, 9.552], [3.355, 1.117, 3.155]], "Hf": [[2.173, 1.688, 10.141], [2.657, 6.401, 7.604], [7.479, 9.809, 5.697], [5.084, 8.802, 7.645], [4.877, 4.055, 10.276], [8.08, 6.711, 6.679], [2.06, 6.024, 4.416], [6.414, 6.875, 10.017], [9.841, 6.851, 3.305], [2.631, 9.386, 4.972]], "O": [[6.138, 5.059, 2.94], [6.837, 10.367, 7.585], [6.94, 0.528, 1.851], [10.487, 0.736, 3.083], [6.473, 0.764, 4.877], [7.042, 7.295, 1.016], [9.152, 4.998, 6.748], [3.396, 4.465, 8.043], [4.077, 2.209, 9.972], [6.79, 9.258, 3.927], [2.396, 0.613, 4.542], [5.827, 2.857, 1.017], [7.921, 6.603, 8.705], [7.952, 2.22, 6.767], [0.524, 4.26, 8.202], [2.505, 10.561, 10.181], [0.009, 6.017, 4.858], [6.605, 8.083, 6.404], [8.913, 9.658, 9.917], [6.932, 1.117, 9.915], [2.804, 2.613, 6.092], [9.189, 0.073, 5.389], [4.423, 9.281, 5.746], [1.487, 9.761, 2.438], [0.26, 0.704, 0.091], [10.075, 5.095, 10.456], [4.184, 10.445, 8.301], [8.87, 5.422, 2.073], [7.776, 3.341, 4.244], [4.383, 2.568, 3.518], [0.289, 7.004, 7.519], [2.331, 7.496, 5.967], [0.501, 9.486, 8.534], [1.808, 1.862, 8.225], [3.07, 7.781, 3.628], [4.454, 10.644, 2.806], [2.218, 1.684, 1.838], [0.986, 6.818, 2.544], [3.955, 5.285, 5.243], [5.339, 3.218, 5.909], [4.687, 6.652, 7.486], [8.643, 2.856, 0.628], [9.576, 8.737, 3.23], [8.16, 6.461, 4.435], [3.076, 8.187, 8.687], [1.684, 3.588, 10.781], [9.102, 8.508, 6.563], [6.726, 4.944, 0.048], [0.254, 3.804, 2.07], [0.517, 9.244, 5.212], [6.547, 5.45, 5.986], [1.769, 6.27, 9.702], [3.703, 4.282, 1.384], [9.397, 0.783, 8.395], [5.884, 4.121, 8.493], [1.656, 4.973, 6.256], [0.17, 1.882, 6.145], [4.498, 6.122, 10.18], [3.165, 8.162, 0.826], [2.294, 4.111, 3.657], [2.101, 10.34, 6.817], [5.842, 8.686, 9.558]], "Sr": [[4.851, 10.367, 0.229], [10.0, 7.489, 9.798], [5.384, 7.374, 4.374], [5.276, 1.629, 7.876], [8.355, 3.785, 8.846], [10.212, 2.912, 4.075]]}}, "run_times": ["melt and quench on the learned potential PET-MAD-S 1.6 (with VASP's single points, to correct its pressure), 6 runs (97 to 103 atoms): 5,842 to 9,343 s each on 4 vCPUs (AMD EPYC).", "r²SCAN+rVV10 relaxation in VASP, 6 runs (97 to 103 atoms): 279 to 1,542 s each on 16 vCPUs (AMD EPYC, Intel Xeon).", "r²SCAN response to a field in VASP, 4 runs (100 to 103 atoms): 1,468 to 1,722 s each on 16 vCPUs (AMD EPYC).", "r²SCAN+rVV10 force constants in VASP, 4 runs (100 to 103 atoms): 645 to 1,757 s each on 16 vCPUs (AMD EPYC).", "r²SCAN+rVV10 elastic constants in VASP, 6 runs (97 to 103 atoms): 614 to 2,223 s each on 16 vCPUs (AMD EPYC, Intel Xeon).", "HSE06 levels in VASP, 4 runs (100 to 103 atoms): 107 to 239 s each on 16 vCPUs (AMD EPYC, Intel Xeon).", "r²SCAN optical spectrum in VASP, 4 runs (100 to 103 atoms): 445 to 890 s each on 16 vCPUs (AMD EPYC)."]}